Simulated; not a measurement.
{"material": "amorphous SiO₂/largely crystalline HfO₂ with an oxide layer of 50% Ca and 50% Dy", "family": "dipole layers between amorphous silica and largely crystalline hafnia", "design": {"dopant": "Ca", "codopant": "Dy", "share": 50}, "added_cations_1e14_per_cm2": {"Ca": 3.63, "Dy": 3.63}, "method": "Learned potentials made this structure. NEP89 quenched the two films, and PET-MAD relaxed them, and then, with every mass set to 25 u, melted the middle of the stack at 5000 K, held it at 3200 K for 4.5 ps, cooled it to 1400 K in 9 ps and then to 100 K, and relaxed it. r²SCAN in our DFT code at 500 eV (PAW, Γ point, dipole correction) then relaxed it for up to 12 steps, towards 0.12 eV/Å. Atoms tagged 0 stayed where the potentials put them, and those tagged 2 moved as one body. The undoped stacks' and crystalline oxides' values were calculated beforehand in our DFT code, with the same PAW files. A threshold shift is the vacuum step of a blank, which is the same stack with a layer of HfO₂, less this stack's. The learned potential is poor for open 4f shells, so it melted Y in place of Dy, and only the DFT relaxation tells the two apart. There Dy is trivalent, with its 4f electrons held in the core, so their levels are left out of the gap.", "check_against_measurements": "This method missed its check: for six elements, differences between mean shifts were 0.32 V off, where 0.25 was allowed and predicting no change gives 0.44. That supports a large change's direction, and not its size. The other quantities are unchecked. No measured shift was compared for Ca. Measured with Dy alone, in other stacks: about −0.25 V from a 1 nm cap, of which an unknown share reached the interface (Van Elshocht et al., Journal of Vacuum Science and Technology B 27, 209, 2009).", "limits": "There is no silicon channel, gate metal or fixed charge, and the layer was put at the interface by hand. The potentials have no explicit long-range electrostatics. PET-MAD's energies favour large dipoles more than r²SCAN's do, so it probably exaggerates differences between layers. The slab's free faces can set its gap. The melt's height is fixed by an assumed volume for each oxide, which the added thickness mostly repeats.", "note": "This is one small glass. Its step scatters from glass to glass by 0.6 to 1.2 V, depending on the layer, so only the mean of many is a prediction. A state's shares are as our DFT code divides it among the atoms, and another division would give other shares.", "caution": "Some of these results are doubtful; see the notes after them.", "zero_of_the_shifts": "The blank only adds HfO₂ to HfO₂, which should shift nothing, yet its vacuum step lies 0.26 ± 0.05 V from that of the stack with no layer, for an unknown cause. So the zero of these shifts is unsure by about that much, and those from the blank were mostly more negative than the measured ones.", "threshold_shift_of_all_cells_V": {"mean": -0.68, "standard_error": 0.082, "cells": 128, "mean_from_the_stack_with_no_layer": -0.415}, "r2SCAN": {"vacuum_step_hafnia_less_silica_eV": 1.318, "slab_gap_eV": 2.39, "highest_filled_state_shares": {"O": 0.95, "Si": 0.0, "Hf": 0.05, "Dy": 0.0, "Ca": 0.0}, "lowest_empty_state_shares": {"O": 0.59, "Si": 0.4, "Hf": 0.0, "Dy": 0.01, "Ca": 0.0}, "threshold_shift_V": -2.926, "largest_force_left_eV_per_angstrom": 0.114, "dopants": {"Ca": {"effective_coordination_number": 4.79, "oxygen_bond_angstrom": 2.296, "share_of_its_oxygens_on_Si": 0.19, "share_of_its_oxygens_on_Hf": 0.75}, "Dy": {"effective_coordination_number": 4.46, "oxygen_bond_angstrom": 2.223, "share_of_its_oxygens_on_Si": 0.35, "share_of_its_oxygens_on_Hf": 0.65}}, "Si_O_Si_bridges": 43, "oxygens_on_one_Si": 9, "O_O_bonds": 0}, "structure_from_the_learned_potentials": {"cell_angstrom": [10.5, 10.5, 29.0], "elements": "O O O Si O Si O Si O O O Si Si O Si O Si O O Si O O O Si Si O O O Si Si O Si O Si O Si O Si O Si O O Si O Si O O O O Si O O O O O O O O O O Si O Si O Si O O O O O Si O Hf Hf O Hf O O O O O O Hf O Hf Hf O Hf O Hf O O O O O Hf Hf Hf O O Hf O Hf O O O O Hf Hf O O O Hf O O O Hf O O Hf O O O Hf O O O O O O Hf O Hf O O O Hf O O Hf O O Hf O O O Dy O Ca O O O O Dy O Ca Dy Ca O Ca Dy O", "tags": "111010011010001111101001000000111001010101100100101101010011110010001110222112122122121111221112111212121121212122121122212221212111212212121221111111111111111111", "positions_angstrom": [[2.676, 5.67, 9.927], [4.505, 2.03, 11.677], [4.438, 0.226, 9.813], [3.048, 6.274, 8.527], [5.796, 5.816, 9.933], [3.704, 4.766, 6.061], [3.866, 1.414, 7.572], [10.183, 7.466, 14.516], [0.486, 6.076, 14.494], [5.513, 8.206, 5.447], [7.849, 6.006, 11.63], [8.765, 9.824, 6.379], [5.03, 0.634, 8.388], [2.208, 0.648, 5.623], [4.215, 0.475, 11.419], [7.868, 5.792, 14.253], [5.645, 7.211, 9.108], [5.377, 10.014, 12.118], [8.605, 1.394, 9.871], [8.962, 6.721, 6.57], [2.548, 6.962, 12.298], [8.94, 5.704, 7.85], [10.147, 10.12, 5.535], [2.439, 5.596, 11.515], [7.987, 1.631, 8.366], [7.657, 6.452, 5.6], [0.04, 3.918, 9.007], [5.44, 9.821, 7.497], [5.764, 9.775, 5.89], [8.961, 4.293, 8.647], [9.372, 7.609, 13.048], [7.932, 6.826, 13.017], [9.753, 9.535, 9.576], [3.611, 1.467, 5.971], [2.461, 5.691, 5.458], [0.536, 1.849, 12.06], [8.666, 0.412, 7.569], [9.098, 0.081, 10.665], [1.766, 6.825, 7.705], [0.714, 9.227, 9.052], [6.324, 6.992, 7.644], [7.929, 4.255, 9.886], [4.596, 3.436, 12.491], [6.371, 1.542, 8.439], [6.106, 6.777, 6.038], [10.347, 0.374, 11.71], [8.414, 3.063, 7.717], [5.112, 5.533, 5.635], [1.645, 8.551, 10.054], [1.471, 6.856, 6.096], [2.814, 10.481, 11.994], [7.912, 9.849, 11.425], [4.819, 0.511, 5.295], [4.524, 3.193, 14.061], [8.879, 8.308, 6.975], [3.409, 4.459, 12.092], [3.632, 4.993, 7.682], [3.628, 3.132, 5.649], [3.312, 7.956, 15.621], [1.437, 2.389, 10.764], [6.529, 9.01, 11.596], [4.786, 2.22, 18.311], [1.202, 9.896, 6.041], [1.726, 8.403, 5.562], [6.851, 4.998, 10.862], [1.096, 9.805, 7.646], [4.09, 7.516, 8.725], [7.354, 10.024, 5.563], [6.034, 4.077, 11.909], [0.895, 4.99, 11.479], [0.437, 3.698, 10.601], [10.402, 6.494, 5.829], [4.192, 9.413, 23.271], [9.449, 9.408, 23.283], [5.338, 0.66, 23.705], [2.983, 9.139, 19.577], [1.806, 4.134, 19.995], [0.412, 2.408, 21.887], [1.89, 9.272, 17.928], [5.664, 5.912, 21.886], [5.335, 4.162, 23.7], [4.351, 4.235, 19.811], [4.188, 5.909, 23.271], [8.194, 2.408, 21.7], [6.158, 0.689, 18.088], [1.53, 0.66, 22.169], [6.924, 8.004, 20.003], [8.527, 9.396, 19.652], [0.52, 0.433, 16.12], [8.747, 5.862, 19.557], [0.415, 9.409, 21.888], [8.19, 5.911, 21.7], [2.392, 0.64, 19.973], [7.136, 4.06, 20.013], [7.302, 2.425, 17.94], [1.524, 7.658, 22.165], [5.891, 4.149, 18.381], [3.173, 2.582, 19.567], [9.51, 7.676, 19.466], [2.898, 0.664, 23.644], [1.913, 9.408, 15.957], [0.092, 7.654, 23.698], [3.044, 5.866, 19.495], [5.334, 7.66, 23.702], [6.395, 7.673, 16.467], [6.937, 0.671, 20.024], [8.153, 0.66, 23.662], [7.806, 6.164, 16.354], [4.189, 2.409, 23.273], [4.882, 9.501, 18.036], [2.937, 5.906, 21.682], [9.622, 0.6, 19.895], [1.526, 4.158, 22.166], [2.943, 9.42, 21.683], [8.652, 2.617, 14.855], [5.67, 9.413, 21.892], [8.58, 2.383, 19.566], [0.971, 3.898, 15.9], [2.895, 4.161, 23.639], [9.446, 2.405, 23.283], [0.41, 5.907, 21.883], [7.967, 10.07, 17.85], [8.149, 7.66, 23.657], [6.78, 4.16, 22.182], [0.091, 4.157, 23.701], [6.484, 4.579, 16.437], [2.942, 2.407, 21.682], [9.743, 4.116, 19.72], [2.895, 7.662, 23.634], [9.83, 2.344, 17.871], [5.705, 7.545, 18.433], [4.569, 5.87, 17.988], [9.444, 5.906, 23.282], [7.112, 6.028, 18.4], [8.148, 4.159, 23.656], [8.198, 9.417, 21.701], [0.549, 4.093, 17.95], [0.096, 0.657, 23.703], [1.795, 7.626, 20.098], [6.784, 0.661, 22.186], [6.354, 0.627, 16.02], [5.669, 2.41, 21.893], [6.779, 7.661, 22.183], [4.246, 7.596, 19.807], [1.824, 5.697, 17.898], [3.346, 0.128, 15.482], [8.919, 1.075, 16.309], [9.862, 3.034, 11.718], [2.303, 2.112, 15.487], [0.774, 8.69, 14.349], [2.051, 2.57, 17.923], [1.019, 2.153, 13.528], [9.178, 7.664, 15.733], [1.561, 8.82, 12.268], [6.737, 7.971, 12.849], [6.441, 2.833, 15.133], [5.105, 9.275, 15.583], [0.783, 0.717, 18.394], [9.366, 5.385, 17.492], [2.479, 5.862, 15.784], [10.156, 3.97, 14.198], [6.228, 8.342, 10.134]]}, "structure_after_r2SCAN": {"cell_angstrom": [10.5, 10.5, 29.0], "elements": "O O O Si O Si O Si O O O Si Si O Si O Si O O Si O O O Si Si O O O Si Si O Si O Si O Si O Si O Si O O Si O Si O O O O Si O O O O O O O O O O Si O Si O Si O O O O O Si O Hf Hf O Hf O O O O O O Hf O Hf Hf O Hf O Hf O O O O O Hf Hf Hf O O Hf O Hf O O O O Hf Hf O O O Hf O O O Hf O O Hf O O O Hf O O O O O O Hf O Hf O O O Hf O O Hf O O Hf O O O Dy O Ca O O O O Dy O Ca Dy Ca O Ca Dy O", "tags": "111010011010001111101001000000111001010101100100101101010011110010001110222112122122121111221112111212121121212122121122212221212111212212121221111111111111111111", "positions_angstrom": [[2.667, 5.6, 9.881], [4.715, 1.99, 11.725], [4.478, 0.232, 9.818], [3.048, 6.274, 8.527], [5.815, 5.837, 9.946], [3.704, 4.766, 6.061], [3.866, 1.414, 7.572], [10.407, 7.654, 14.344], [0.773, 6.31, 14.298], [5.513, 8.206, 5.447], [7.986, 6.094, 11.475], [8.765, 9.824, 6.379], [5.03, 0.634, 8.388], [2.208, 0.648, 5.623], [4.296, 0.471, 11.431], [8.248, 5.83, 14.066], [5.654, 7.223, 9.117], [5.394, 9.932, 12.114], [8.64, 1.436, 9.851], [8.962, 6.721, 6.57], [2.844, 6.898, 12.21], [8.94, 5.704, 7.85], [10.147, 10.12, 5.535], [2.561, 5.527, 11.484], [7.987, 1.631, 8.366], [7.657, 6.452, 5.6], [0.04, 3.918, 9.007], [5.44, 9.821, 7.497], [5.764, 9.775, 5.89], [8.961, 4.293, 8.647], [9.616, 7.733, 12.827], [8.202, 6.896, 12.869], [9.781, 9.589, 9.588], [3.611, 1.467, 5.971], [2.461, 5.691, 5.458], [0.641, 1.877, 12.027], [8.666, 0.412, 7.569], [9.145, 0.149, 10.681], [1.766, 6.825, 7.705], [0.722, 9.237, 9.066], [6.324, 6.992, 7.644], [7.918, 4.238, 9.86], [4.739, 3.434, 12.484], [6.371, 1.542, 8.439], [6.106, 6.777, 6.038], [10.391, 0.432, 11.706], [8.414, 3.063, 7.717], [5.112, 5.533, 5.635], [1.637, 8.466, 10.011], [1.471, 6.856, 6.096], [2.853, 10.534, 11.927], [7.916, 9.944, 11.389], [4.819, 0.511, 5.295], [4.678, 3.287, 14.059], [8.879, 8.308, 6.975], [3.504, 4.339, 11.977], [3.632, 4.993, 7.682], [3.628, 3.132, 5.649], [3.598, 8.168, 15.265], [1.489, 2.393, 10.673], [6.605, 9.01, 11.573], [5.234, 2.407, 18.145], [1.202, 9.896, 6.041], [1.726, 8.403, 5.562], [6.923, 5.053, 10.852], [1.096, 9.805, 7.646], [4.09, 7.516, 8.725], [7.354, 10.024, 5.563], [6.153, 4.132, 11.925], [0.991, 4.974, 11.509], [0.499, 3.707, 10.581], [10.402, 6.494, 5.829], [4.697, 9.628, 23.061], [9.954, 9.623, 23.073], [5.844, 0.875, 23.495], [3.449, 9.361, 19.367], [2.263, 4.354, 19.779], [0.917, 2.623, 21.677], [2.362, 9.501, 17.696], [6.169, 6.127, 21.676], [5.84, 4.378, 23.49], [4.798, 4.449, 19.618], [4.693, 6.125, 23.06], [8.7, 2.623, 21.49], [6.594, 0.87, 17.909], [2.035, 0.875, 21.959], [7.428, 8.174, 19.796], [9.001, 9.596, 19.442], [0.892, 0.646, 15.938], [9.169, 6.097, 19.357], [0.92, 9.625, 21.678], [8.695, 6.127, 21.49], [2.844, 0.859, 19.756], [7.6, 4.252, 19.799], [7.752, 2.59, 17.719], [2.029, 7.874, 21.955], [6.301, 4.334, 18.219], [3.613, 2.8, 19.362], [9.982, 7.882, 19.206], [3.403, 0.88, 23.434], [2.257, 9.635, 15.749], [0.597, 7.87, 23.488], [3.477, 6.098, 19.29], [5.839, 7.876, 23.492], [6.71, 7.813, 16.264], [7.397, 0.866, 19.814], [8.658, 0.876, 23.452], [8.12, 6.292, 16.183], [4.694, 2.625, 23.063], [5.288, 9.697, 17.834], [3.442, 6.122, 21.472], [10.074, 0.811, 19.661], [2.031, 4.373, 21.956], [3.448, 9.636, 21.473], [8.957, 2.812, 14.704], [6.175, 9.628, 21.682], [9.037, 2.605, 19.364], [1.349, 4.128, 15.684], [3.4, 4.376, 23.429], [9.951, 2.621, 23.073], [0.914, 6.122, 21.673], [8.38, 10.245, 17.642], [8.654, 7.876, 23.446], [7.285, 4.376, 21.972], [0.596, 4.372, 23.491], [6.797, 4.731, 16.243], [3.447, 2.623, 21.472], [10.193, 4.365, 19.509], [3.4, 7.877, 23.424], [10.279, 2.566, 17.678], [6.14, 7.745, 18.264], [4.984, 6.094, 17.81], [9.949, 6.121, 23.072], [7.513, 6.204, 18.2], [8.653, 4.374, 23.446], [8.703, 9.633, 21.49], [0.973, 4.319, 17.762], [0.601, 0.872, 23.493], [2.266, 7.85, 19.866], [7.289, 0.876, 21.976], [6.718, 0.795, 15.832], [6.174, 2.625, 21.682], [7.284, 7.876, 21.973], [4.713, 7.82, 19.637], [2.239, 5.92, 17.684], [3.7, 0.333, 15.282], [9.298, 1.295, 16.168], [9.943, 3.055, 11.688], [2.69, 2.335, 15.328], [0.95, 8.914, 14.211], [2.494, 2.808, 17.7], [1.233, 2.27, 13.424], [9.356, 7.851, 15.504], [1.803, 8.724, 12.228], [6.938, 7.981, 12.791], [6.75, 2.963, 14.989], [5.447, 9.46, 15.442], [1.239, 0.94, 18.19], [9.742, 5.562, 17.246], [2.825, 6.078, 15.566], [10.449, 4.166, 14.073], [6.279, 8.367, 10.096]]}, "notes_on_the_results": {"known_limit": "Where our DFT code holds a lanthanide's 4f shell in the core, it uses pslibrary's PAW files with an added f projector. That projector was set by agreement with VASP, so a repeat in VASP isn't wholly independent. "}, "run_times": ["melt and quench of 2 cells with the learned potential PET-MAD, 64 runs (162 atoms): 2,986 to 5,353 s each on 4 vCPUs (AMD EPYC, Intel Xeon).", "r²SCAN relaxation in our DFT code, 128 runs (162 atoms): 137 to 1,012 s each on 16 vCPUs (AMD EPYC, Intel Xeon).", "HSE06 single point in our DFT code, 4 runs (162 atoms): 480 to 729 s each on 16 vCPUs (AMD EPYC)."]}